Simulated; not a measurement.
{"series": "Films of Co (hcp) with diffuse faces", "what_changes": "the face and the current's direction", "about": "These values are gathered from the members' own records, and the series may have further members that aren't given here. A pair of members is compared in the methods that have both. The methods disagree on it if two put it in opposite orders, each by more than any stated margin, and it's otherwise too close to tell if one is within that margin. Signs are counted likewise. A percentage is null where the mean size is within the margin. Agreement between methods doesn't show that they're right.", "quantities": [{"quantity": "the resistivity at 10 nm and 295 K, in µΩ cm", "methods_and_checks": ["Plane-wave PAW DFT, on perfect crystals, each at its functional's own 0 K lattice. Each film or square line is a flawless single crystal at 295 K, with the bulk's bands, and with walls that are assumed to scatter every electron diffusely. Grain boundaries, liners, surface states and confinement are left out, so the narrowest widths only show that model's limit. It's solved in the relaxation-time approximation, in which each state takes the transport time of the nearest patch of the Fermi surface in the bulk's full Boltzmann solution for scattering by phonons. A mean is over 192 evenly spread orientations, as for long grains in series. This model passed its lab check on elemental metals' films. With diffuse faces the main method differed from 16 measured rises in resistivity of thin single-crystal films, of 6 elemental metals and nearly all from one laboratory, by 39% on average (12 too low), where our limit for passing is 50%, and gave about half of the one magnet's. It differed from 12 less certain values by a factor of 1.5 on average. An earlier study of this model missed a stricter limit on more films. Lines are unchecked. No compound has a firm check. The indices count a conventional cell whose a, b and c are 2.46, 2.46 and 3.97 Å. Our search can't find a magnetic order that needs a wider cell, or that is lower only once its own lattice has relaxed. In r²SCAN the program warned of a soft open shell, so its phonons, imaginary ones included, may be artefacts. In r²SCAN the program warned that its phonons hadn't converged with their meshes. Its lattice has imaginary harmonic phonons at 295 K in r²SCAN, of up to 58i meV. Whether the real crystal keeps this structure wasn't calculated. A magnet's two spins are assumed to conduct apart, with no mixing and no scattering by magnons, so its resistivity can be far too low and its paths far too long."], "members": [{"member": "(0001), with the current along [11-20]"}, {"member": "(0001), with the current at right angles to [11-20]"}, {"member": "(10-10), with the current along [-12-10]"}, {"member": "(10-10), with the current at right angles to [-12-10]"}, {"member": "(11-20), with the current along [0001]"}, {"member": "(11-20), with the current at right angles to [0001]"}, {"member": "(10-11), with the current along [-12-10]"}, {"member": "(10-11), with the current at right angles to [-12-10]"}]}]}